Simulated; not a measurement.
{"material": "La4Al5Br2", "space_group": "Cmmm (65)", "method": "Plane-wave PAW DFT in our DFT code, on a perfect, fully ordered crystal, which may really be disordered, or stable only at another pressure or temperature. The main method, r²SCAN, relaxed it at 0 K within its space group, and searched its primitive cell for a lower electronic or magnetic state. Its Fermi surface is in r²SCAN, PBEsol, LAK (the meta-GGA of Lebeda, Aschebrock and Kümmel), HSE06 and r²SCAN with spin–orbit coupling, all from that structure and any moments, with no further search. Spin–orbit coupling is left out unless it's named. The interpolated bands were cut into sheets at a row of energies, for a thermal mean at 295 K, and Chambers's formula was summed over the electrons' semiclassical orbits on them, without magnetic breakdown. Except in any section on phonons, the scattering isn't calculated. Every state is assumed to have either the same mean free path λ or the same relaxation time, whose size then cancels from the weak-field Hall coefficient. In r²SCAN, PBEsol, LAK, HSE06 and r²SCAN with spin–orbit coupling the sheets are the program's coarser ones, since the run with the usual ones failed. The Hall tensors for assumed scattering in r²SCAN, PBEsol, LAK, HSE06 and r²SCAN with spin–orbit coupling, at 295 K, and any bands' parts of them, come instead from further runs, in which our own code summed the weak-field limit of Chambers's formula over the sheets' triangles, with no orbits. Those sheets were cut at the usual accuracy.", "definitions": "The Hall tensor R is that of E = (R B) × J, and is negative for electrons. Its mean is a third of its trace. The Hall density is 1/|eR|, from that mean, and counts the carriers only for a single round pocket. ρλ is the resistivity times an equal path, and its mean is that of the mean conductivity. The Hall mobility is the size of the mean R over the mean resistivity, so in an anisotropic metal it mixes directions. It's left out where the anisotropy is extreme, or puts it above the mobility for every choice of axes. The ballistic conductance is per area of the named plane. x lies along a, y in the plane of a and b, and z at right angles to both.", "tests": "Our tests, as shares of a Hall tensor's largest component (or of 0.5e-10 m³/C, if that is more), for assumed scattering: in the main method, finer meshes and sheets moved about 4,000 metals' tensors at 0 K by a median 0.3%, about one in 100 by over 10%, and the worst by 56%. Our own sum over the triangles stands in for the orbits where the usual sheets failed, where ρλ differs over tenfold between directions, or where the tensors at 0 and 295 K lie very far apart. In PBEsol, VASP with BoltzTraP2 repeated 131 cells of up to 8 atoms within a median 2.5% for equal paths and 5% for equal times, though a tenth were over about 20% off, and the worst 73%. The finer settings moved the mean transverse magnetoresistance at 100 T nm by a median 0.3% of itself and up to 20%, where it's over 0.001%. HSE06's k-mesh is twice as coarse as the others', and neither it nor the phonons' meshes were tested.", "lab_check": "Our Hall coefficients missed their lab check, which was fixed beforehand for equal paths. In 15 nonmagnetic compounds at room temperature, two of them silicides and none an aluminide, the main method's differed from the measured ones by a median 59%, with one sign wrong, and 5 of 14 elements' signs were wrong too. For equal times the compounds' differed by 57%, with no sign wrong. With the phonons' own scattering they differed by 39%, with no sign wrong, in the 14 that gave a value. Most of the measurements are of films or were read off figures, and three doubtful ones were left out. Other studies of three of our worst misses, which we looked for only afterwards, differ from those used by up to tenfold and lie nearer to ours, so these figures may overstate our errors up to twofold.", "doubts": ["Some of these results are doubtful; see the notes after them."], "with_the_phonons'_scattering": "Its phonons weren't calculated, so its stability is unchecked too.", "Hall_coefficient_at_295_K_for_assumed_scattering_1e-10_m3_C": {"r²SCAN": {"equal_mean_free_paths": {"field along a": -8.83, "field along b": -6.44, "field along c": -7.85, "mean": -7.71}, "equal_relaxation_times": {"field along a": -14.0, "field along b": -14.6, "field along c": -7.65, "mean": -12.1}}, "PBEsol": {"equal_mean_free_paths": {"field along a": -7.67, "field along b": 0.512, "field along c": -4.89, "mean": -4.02}, "equal_relaxation_times": {"field along a": -12.0, "field along b": -9.12, "field along c": -3.13, "mean": -8.09}}, "LAK": {"equal_mean_free_paths": {"field along a": -10.9, "field along b": -6.63, "field along c": -12.4, "mean": -9.97}, "equal_relaxation_times": {"field along a": -16.0, "field along b": -13.9, "field along c": -10.5, "mean": -13.5}}, "HSE06": {"equal_mean_free_paths": {"field along a": -13.9, "field along b": -6.78, "field along c": -17.3, "mean": -12.7}, "equal_relaxation_times": {"field along a": -15.9, "field along b": -11.4, "field along c": -10.3, "mean": -12.5}}, "r²SCAN with spin–orbit coupling": {"equal_mean_free_paths": {"field along a": -8.44, "field along b": -6.12, "field along c": -7.75, "mean": -7.44}, "equal_relaxation_times": {"field along a": -14.0, "field along b": -14.2, "field along c": -7.7, "mean": -12.0}}}, "its_mean_for_equal_paths": {"sign": "All 5 methods with a value have it negative, though they share that assumption.", "range_across_methods_1e-10_m3_C": 8.68, "as_percent_of_their_mean_size": 100.0}, "from_that_mean": {"r²SCAN": {"sign": "as of electrons", "Hall_density_1e22_per_cm3": 0.81, "Hall_density_per_atom": 0.227, "Hall_mobility_for_each_nm_of_path_cm2_V_s": 1.58}, "PBEsol": {"sign": "as of electrons", "Hall_density_1e22_per_cm3": 1.55, "Hall_density_per_atom": 0.434, "Hall_mobility_for_each_nm_of_path_cm2_V_s": 0.892}, "LAK": {"sign": "as of electrons", "Hall_density_1e22_per_cm3": 0.626, "Hall_density_per_atom": 0.175, "Hall_mobility_for_each_nm_of_path_cm2_V_s": 1.91}, "HSE06": {"sign": "as of electrons", "Hall_density_1e22_per_cm3": 0.493, "Hall_density_per_atom": 0.138, "Hall_mobility_for_each_nm_of_path_cm2_V_s": 2.36}, "r²SCAN with spin–orbit coupling": {"sign": "as of electrons", "Hall_density_1e22_per_cm3": 0.839, "Hall_density_per_atom": 0.235, "Hall_mobility_for_each_nm_of_path_cm2_V_s": 1.52}}, "by_band_in_r²SCAN_for_equal_paths": {"about": "The bands near the Fermi level, upwards in energy, but for those with next to no part. Two that a screw axis sticks together on a face of the zone count as one.", "bands": [{"percent_of_the_conductivity": 0.0, "part_of_the_mean_Hall_coefficient_1e-10_m3_C": 0.017}, {"percent_of_the_conductivity": 0.8, "part_of_the_mean_Hall_coefficient_1e-10_m3_C": 0.945}, {"percent_of_the_conductivity": 14.1, "part_of_the_mean_Hall_coefficient_1e-10_m3_C": 6.54}, {"percent_of_the_conductivity": 38.8, "part_of_the_mean_Hall_coefficient_1e-10_m3_C": -2.09}, {"percent_of_the_conductivity": 34.0, "part_of_the_mean_Hall_coefficient_1e-10_m3_C": -6.87}, {"percent_of_the_conductivity": 12.2, "part_of_the_mean_Hall_coefficient_1e-10_m3_C": -6.25}]}, "magnetoresistance": {"about": "The rise of the resistivity in a field, in % and to no finer than 0.001, for equal paths. It depends only on the field times the path. A mean is over fields and currents along x, y and z. These values have no lab check.", "transverse_mean": {"r²SCAN": {"100 T nm": 3.8, "1000 T nm": 85.0}, "PBEsol": {"100 T nm": 4.3, "1000 T nm": 91.0}, "LAK": {"100 T nm": 3.6, "1000 T nm": 82.0}, "HSE06": {"100 T nm": 3.5, "1000 T nm": 80.0}, "r²SCAN with spin–orbit coupling": {"100 T nm": 3.7, "1000 T nm": 85.0}}, "longitudinal_mean": {"r²SCAN": {"100 T nm": 1.8, "1000 T nm": 28.0}, "PBEsol": {"100 T nm": 2.0, "1000 T nm": 29.0}, "LAK": {"100 T nm": 1.7, "1000 T nm": 27.0}, "HSE06": {"100 T nm": 1.7, "1000 T nm": 27.0}, "r²SCAN with spin–orbit coupling": {"100 T nm": 1.8, "1000 T nm": 28.0}}, "in_r²SCAN_at_100_T_nm": {"field along x": {"current along x": 2.2, "current along y": 4.2, "current along z": 3.3}, "field along y": {"current along x": 5.2, "current along y": 2.0, "current along z": 4.9}, "field along z": {"current along x": 2.7, "current along y": 2.8, "current along z": 1.4}}}, "Fermi_surface": {"r²SCAN": {"rho_lambda_1e-16_ohm_m2": {"along a": 67.7, "along b": 59.0, "along c": 33.4, "mean": 48.7}, "mean_speed_1e5_m_s": 3.3, "ballistic_conductance_1e15_S_m2": {"(001)": 0.192, "(100)": 0.122, "(010)": 0.127, "(110)": 0.135, "(101)": 0.189, "(011)": 0.192, "(111)": 0.188}}, "PBEsol": {"rho_lambda_1e-16_ohm_m2": {"along a": 58.3, "along b": 58.1, "along c": 31.1, "mean": 45.1}, "mean_speed_1e5_m_s": 3.0, "ballistic_conductance_1e15_S_m2": {"(001)": 0.207, "(100)": 0.138, "(010)": 0.13, "(110)": 0.146, "(101)": 0.204, "(011)": 0.206, "(111)": 0.203}}, "LAK": {"rho_lambda_1e-16_ohm_m2": {"along a": 73.2, "along b": 63.4, "along c": 35.6, "mean": 52.1}, "mean_speed_1e5_m_s": 3.41, "ballistic_conductance_1e15_S_m2": {"(001)": 0.18, "(100)": 0.113, "(010)": 0.118, "(110)": 0.125, "(101)": 0.177, "(011)": 0.18, "(111)": 0.176}}, "HSE06": {"rho_lambda_1e-16_ohm_m2": {"along a": 76.6, "along b": 66.0, "along c": 36.0, "mean": 53.6}, "mean_speed_1e5_m_s": 3.99, "ballistic_conductance_1e15_S_m2": {"(001)": 0.177, "(100)": 0.109, "(010)": 0.113, "(110)": 0.12, "(101)": 0.174, "(011)": 0.176, "(111)": 0.173}}, "r²SCAN with spin–orbit coupling": {"rho_lambda_1e-16_ohm_m2": {"along a": 68.2, "along b": 59.2, "along c": 33.7, "mean": 49.0}, "mean_speed_1e5_m_s": 3.29, "ballistic_conductance_1e15_S_m2": {"(001)": 0.191, "(100)": 0.121, "(010)": 0.127, "(110)": 0.134, "(101)": 0.188, "(011)": 0.19, "(111)": 0.187}}}, "at_0_K": {"Hall_coefficient_1e-10_m3_C": {"r²SCAN": {"equal_mean_free_paths": {"field along a": -13.1, "field along b": -10.9, "field along c": -17.8, "mean": -13.9}, "equal_relaxation_times": {"field along a": -16.1, "field along b": -13.8, "field along c": -9.74, "mean": -13.2}}, "PBEsol": {"equal_mean_free_paths": {"field along a": -23.2, "field along b": 3.65, "field along c": -6.84, "mean": -8.8}, "equal_relaxation_times": {"field along a": -16.6, "field along b": -4.99, "field along c": -6.37, "mean": -9.32}}, "LAK": {"equal_mean_free_paths": {"field along a": -20.3, "field along b": -17.7, "field along c": -17.1, "mean": -18.4}, "equal_relaxation_times": {"field along a": -17.9, "field along b": -18.0, "field along c": -12.0, "mean": -16.0}}, "HSE06": {"equal_mean_free_paths": {"field along a": -23.3, "field along b": -15.6, "field along c": -19.5, "mean": -19.5}, "equal_relaxation_times": {"field along a": -16.8, "field along b": -12.9, "field along c": -10.2, "mean": -13.3}}, "r²SCAN with spin–orbit coupling": {"equal_mean_free_paths": {"field along a": -12.7, "field along b": -10.2, "field along c": -18.1, "mean": -13.7}, "equal_relaxation_times": {"field along a": -16.1, "field along b": -13.3, "field along c": -10.0, "mean": -13.1}}}, "largest_change_of_a_component_with_finer_meshes_and_sheets_in_r²SCAN": {"equal_mean_free_paths": {"1e-10_m3_C": 0.2, "percent_of_the_largest_component": 1.1}, "equal_relaxation_times": {"1e-10_m3_C": 0.22, "percent_of_the_largest_component": 1.3}}}, "copper_calculated_likewise": {"Hall_coefficient_at_295_K_1e-10_m3_C": {"with_the_phonons'_scattering": {"r²SCAN": -0.399, "PBEsol": -0.389, "RPBE": -0.477}, "equal_mean_free_paths": {"r²SCAN": -0.357, "PBEsol": -0.358, "LAK": -0.35, "HSE06": -0.375}, "equal_relaxation_times": {"r²SCAN": -0.452, "PBEsol": -0.453, "LAK": -0.444, "HSE06": -0.472}}, "transverse_magnetoresistance_at_100_T_nm_percent": {"r²SCAN": 0.027, "PBEsol": 0.027, "LAK": 0.027, "HSE06": 0.028}}, "structure_in_r²SCAN": {"conventional_cell": {"lengths_A": [16.2719, 17.3178, 4.367], "angles_deg": [90.0, 90.0, 90.0]}, "primitive_vectors_A": [[8.136, -8.6589, 0.0], [8.136, 8.6589, 0.0], [0.0, 0.0, 4.367]], "fractional_sites": [["La", 0.2347, 0.2347, 0.0], ["La", 0.7653, 0.7653, 0.0], ["La", 0.8648, 0.1352, 0.0], ["La", 0.1352, 0.8648, 0.0], ["La", 0.8236, 0.46, 0.5], ["La", 0.1764, 0.54, 0.5], ["La", 0.54, 0.1764, 0.5], ["La", 0.46, 0.8236, 0.5], ["Al", 0.0791, 0.0791, 0.5], ["Al", 0.9209, 0.9209, 0.5], ["Al", 0.0288, 0.398, 0.0], ["Al", 0.9712, 0.602, 0.0], ["Al", 0.602, 0.9712, 0.0], ["Al", 0.398, 0.0288, 0.0], ["Al", 0.0202, 0.2841, 0.5], ["Al", 0.9798, 0.7159, 0.5], ["Al", 0.7159, 0.9798, 0.5], ["Al", 0.2841, 0.0202, 0.5], ["Br", 0.3772, 0.3772, 0.5], ["Br", 0.6228, 0.6228, 0.5], ["Br", 0.6731, 0.3269, 0.0], ["Br", 0.3269, 0.6731, 0.0]]}, "notes_on_the_results": {"doubts": ["In r²SCAN its ρλ differs 2-fold between directions, so a polycrystal's Hall coefficient can lie far from this mean."]}, "run_times": ["r²SCAN relaxation of the crystal, with a search for lower electronic states, in our DFT code (22 atoms): 778 s on 32 vCPUs (AMD EPYC 9755).", "r²SCAN Fermi sheets at 295 K, with their orbits in a magnetic field, in our DFT code, in which at least one calculation stopped for want of memory: 1,070 s on 16 vCPUs (Intel Xeon).", "r²SCAN Fermi sheets at 295 K, with their orbits in a magnetic field, in our DFT code (22 atoms): 122 s on 16 vCPUs (AMD EPYC).", "r²SCAN Fermi sheets at 0 K, with their orbits in a magnetic field, in our DFT code, 2 runs (22 atoms): 90 to 131 s each on 16 vCPUs (AMD EPYC, Intel Xeon 6975P-C).", "PBEsol Fermi sheets at 295 K, with their orbits in a magnetic field, in our DFT code, in which at least one calculation stopped for want of memory: 296 s on 16 vCPUs (AMD EPYC).", "PBEsol Fermi sheets at 295 K, with their orbits in a magnetic field, in our DFT code (22 atoms): 97 s on 16 vCPUs (AMD EPYC).", "PBEsol Fermi sheets at 0 K, with their orbits in a magnetic field, in our DFT code (22 atoms): 134 s on 16 vCPUs (Intel Xeon).", "LAK Fermi sheets at 295 K, with their orbits in a magnetic field, in our DFT code, in which at least one calculation stopped for want of memory: 372 s on 16 vCPUs (Intel Xeon).", "LAK Fermi sheets at 295 K, with their orbits in a magnetic field, in our DFT code (22 atoms): 124 s on 16 vCPUs (Intel Xeon).", "LAK Fermi sheets at 0 K, with their orbits in a magnetic field, in our DFT code (22 atoms): 154 s on 16 vCPUs (AMD EPYC 9755).", "HSE06 Fermi sheets at 295 K, with their orbits in a magnetic field, in our DFT code, in which at least one calculation stopped for want of memory: 359 s on 16 vCPUs (AMD EPYC).", "HSE06 Fermi sheets at 295 K, with their orbits in a magnetic field, in our DFT code (22 atoms): 73 s on 16 vCPUs (AMD EPYC).", "HSE06 Fermi sheets at 0 K, with their orbits in a magnetic field, in our DFT code (22 atoms): 135 s on 16 vCPUs (AMD EPYC).", "r²SCAN with spin–orbit coupling Fermi sheets at 295 K, with their orbits in a magnetic field, in our DFT code, in which at least one calculation stopped for want of memory: 1,119 s on 16 vCPUs (Intel Xeon).", "r²SCAN with spin–orbit coupling Fermi sheets at 295 K, with their orbits in a magnetic field, in our DFT code (22 atoms): 166 s on 16 vCPUs (AMD EPYC).", "r²SCAN with spin–orbit coupling Fermi sheets at 0 K, with their orbits in a magnetic field, in our DFT code (22 atoms): 1,769 s on 16 vCPUs (Intel Xeon).", "r²SCAN Fermi sheets at 295 K, for the sum over their triangles, in our DFT code (22 atoms): 431 s on 16 vCPUs (AMD EPYC).", "PBEsol Fermi sheets at 295 K, for the sum over their triangles, in our DFT code (22 atoms): 1,719 s on 16 vCPUs (Intel Xeon).", "LAK Fermi sheets at 295 K, for the sum over their triangles, in our DFT code (22 atoms): 494 s on 16 vCPUs (AMD EPYC).", "HSE06 Fermi sheets at 295 K, for the sum over their triangles, in our DFT code (22 atoms): 1,943 s on 16 vCPUs (Intel Xeon).", "r²SCAN with spin–orbit coupling Fermi sheets at 295 K, for the sum over their triangles, in our DFT code, in which at least one calculation stopped for want of memory: 421 s on 16 vCPUs (AMD EPYC).", "r²SCAN with spin–orbit coupling Fermi sheets at 295 K, for the sum over their triangles, in our DFT code (22 atoms): 1,090 s on 32 vCPUs (AMD EPYC)."]}